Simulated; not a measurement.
{"formula": "PdSb3", "space_group": "Im-3", "property": "orbital make-up of the electronic states", "method": {"name": "r²SCAN+rVV10, with Löwdin's projections of the states", "program": "our DFT code", "known_error": "In our tests on 61 crystals, our DFT code and VASP agreed within 0.05 eV on a centre and 1 point on a share nine times in ten, but another choice of orbitals often changes a share by 10 to 60% of itself, and typically moves a centre by 0.1 eV, or by 0.3 for an early metal's d and 0.7 for a metal's p."}, "notes": ["Our DFT code projects the states on free atoms' orbitals, made orthogonal by Löwdin's method, and our own script averages over energy, so counts and shares are approximate.", "A shell's centre is the mean energy of the middle 80% of its filled states, over all its element's atoms, and its marks are the means around their 10% and 90% points. Its count includes its share of the bonds, so a formally empty shell has one too.", "Energies are from the Fermi level, and states are counted down to −12 eV, or −17 for Sb 5s and Sb 5p. A shell may have gaps between its marks, so its centre is a mean and needn't be a level. Weight in a distant band can pull a mark far out, and the centre too.", "Densities of states are of both spins, and are converged to about 5%, except beside narrow peaks and in dips. Those at the Fermi level are averaged over about 0.1 eV, so beside a steep edge they take in its tail.", "The rest of the states lies in shells that aren't named, such as most elements' outer s, or in no orbital, as between the atoms. Most metals' empty p shells aren't projected on, so their neighbours' counts and shares take in part of that weight.", "These states are calculated without spin–orbit coupling, which would split Sb 5p."], "structure": {"cell": {"a": 9.462}, "sites": [["Pd", "8c", 0.25, 0.25, 0.25], ["Sb", "24g", 0, 0.1537, 0.3452]], "relaxed_in": "r²SCAN+rVV10", "starting_structure": "a calculated one, made by putting other elements into a structure from the Materials Project or the Crystallography Open Database and relaxing it with the learned potential PET-OMat"}, "values": {"filled_shells": {"Pd 4d": {"electrons_per_atom": 9.2, "centre_eV": -4.17, "lower_mark_eV": -5.6, "upper_mark_eV": -2.7}, "Sb 5s": {"electrons_per_atom": 1.7, "centre_eV": -9.65, "lower_mark_eV": -12.0, "upper_mark_eV": -4.2}, "Sb 5p": {"electrons_per_atom": 3.2, "centre_eV": -3.56, "lower_mark_eV": -7.4, "upper_mark_eV": -1.2}}, "states_at_the_fermi_level_per_eV_per_atom": 0.54, "mean_states_per_eV_per_atom_in_ranges_from_the_fermi_level": {"−1.5 to 0 eV": 0.27, "−0.3 to 0 eV": 0.36, "0 to 0.3 eV": 0.61, "0 to 1.5 eV": 0.48}, "shares_at_the_fermi_level_percent": {"Sb 5p": 61, "Pd 4d": 19, "Sb 5s": 15, "the rest": 5}, "states_at_the_fermi_level_per_eV_per_atom_of_its_element": {"Pd 4d": 0.42, "Sb 5s": 0.11, "Sb 5p": 0.44}}, "ground_state": {"method": "r²SCAN+rVV10", "program": "our DFT code", "energy_above_hull_meV_per_atom": 35, "magnetic_order": "none"}, "notes_on_the_results": {"notes": ["Within 1.5 eV of the Fermi level the density of states, per eV and atom and averaged over about 0.1 eV, is highest (0.63) at the upper end of that range. Within 1.5 eV of the Fermi level it is lowest (0.076) at −0.85 eV."]}, "run_times": {"this_property": ["Our DFT code, r²SCAN+rVV10 single point with density of states (16 atoms, 6×6×6 k-mesh, 10×10×10 k-mesh for the density of states): 52 s on 16 vCPUs (Intel Xeon)."]}}